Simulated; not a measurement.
{"formula": "SrLaSi2", "space_group": "Amm2", "property": "magnetic moments under pressure", "method": {"name": "r²SCAN, from cells of slightly less and more volume with the shape and atoms relaxed, at 0 K", "program": "dft", "known_error": "In our tests of r²SCAN on three strongly magnetic metals, the net moment's fall with pressure was within 12% of the measured one in two of them, but three times too small in YFe₂, and in 29 crystals whose d ln m/d ln V was 1 or more, another meta-GGA found no magnetic order in half, and typically differed by a factor of two in the rest."}, "caution": "The crystal's structure or ground state is in some doubt; see the notes after the results.", "values": {"log_moment_slope_with_log_volume": 2.94, "hydrostatic_bulk_modulus_GPa": 55.9}, "structure": {"cell": {"a": 4.005, "b": 4.661, "c": 11.395}, "sites": [["Sr", "2a", 0, 0, 0], ["La", "2b", 0.5, 0, 0.2818], ["Si", "2a", 0, 0, 0.7113], ["Si", "2b", 0.5, 0, 0.581]], "relaxed_in": "r²SCAN", "starting_structure": "a calculated one from the Alexandria database"}, "ground_state": {"method": "r²SCAN", "program": "dft", "energy_above_hull_meV_per_atom": 34, "magnetic_order": "ferromagnetic", "kind_of_order_is_decided_in_this_method": false}, "notes_on_the_results": {"notes": ["With 2% less and more volume (steps of 0.02 in ln V), and the shape and atoms relaxed, in the same magnetic order, the pressure changes by +1.17 and −1.06 GPa, which is a bulk modulus of 55.9 GPa. Each 1% of volume changes a by 0.34%, b by 0.27% and c by 0.39%.", "The integral of the spin density's size, which is 0.16 μB per atom, changes by −5.02% when squeezed and by +6.74% when stretched, so d ln m/d ln V is 2.94. The net moment changes by −0.031 and +0.042 μB per formula unit.", "The remaining notes are on the crystal's structure and ground state.", "Another structure of this formula, one built by analogy with a form of BaLaSi₂, in space group Cmcm, lies 29 meV per atom below the crystal.", "The magnetic order is undecided, since a rougher run with opposed spins, which are slight within the atomic spheres, ended near or below parallel spins and wasn't followed up. DFT often gives a metal weak moments that the real one lacks, so this one's may not be real."]}, "run_times": {"this_property": ["r²SCAN relaxation in a fixed cell, 6 runs (4 atoms, 1,920 k-points, spin-polarised): from 34 s (1 step) to 1.7 min (4 steps) on 16 vCPUs (Intel Xeon), summing to 6.7 min."]}}